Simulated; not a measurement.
{"formula": "Tl2Cr2VSe6", "space_group": "C2/m", "property": "electric field gradients and quadrupole couplings", "method": {"name": "r²SCAN", "program": "dft", "known_error": "In our tests on 74 crystals, none a known magnet or with a U, 83 quadrupole couplings lay typically 10% from the measured ones, but small ones can be far off, and in four salts with nearly degenerate d orbitals Fe's Mössbauer splittings were mostly 1.6 to 3 times too large."}, "notes": ["The gradients are for atoms at rest. Vzz is the tensor's principal value of largest size. A coupling is the size of eQVzz/h, for the isotope's tabulated quadrupole moment Q (Stone, IAEA, INDC(NDS)-0833, 2021). A site's number counts its element's sites in the structure's order.", "Spin–orbit coupling is left out, which can move the gradients at and beside Tl. In our tests it moved some heavy elements' by next to nothing, and Bi's in Bi₂Se₃ by over half.", "We haven't compared a gradient at Tl with measurement, so the known error doesn't cover it.", "The gradients are those of the magnetic state, whose order, uneven filling of the orbitals or slight distortion can give a site a gradient or an asymmetry that the structure's symmetry forbids. Where it makes a site's atoms differ, the largest is given. An NQR line leaves out the hyperfine field of that order, which would split it.", "The remaining notes are on the crystal's structure and ground state.", "Without a U, r²SCAN can turn an insulating sulfide or selenide with moments into a metal, as r²SCAN did GaV₄S₈ in our tests, though most such metals had no gap in HSE06 either.", "r²SCAN can give a metal moments that are too large, or that the real one lacks, and can choose the wrong order."], "caution": "Some of these results are doubtful; see the notes after them.", "values": {"sites": {"Tl": {"Vzz_1e21_V_per_m2": -11.8, "asymmetry": 0.06}, "Cr": {"Vzz_1e21_V_per_m2": 0.56, "asymmetry": 0.77, "isotope": "53Cr", "quadrupole_coupling_size_MHz": 2.02, "highest_NQR_line_MHz": 1.11}, "V": {"Vzz_1e21_V_per_m2": -6.84, "asymmetry": 0.14, "Vzz_axis": "towards a neighbouring Se", "isotope": "51V", "quadrupole_coupling_size_MHz": 8.6, "highest_NQR_line_MHz": 1.84}, "Se1": {"Vzz_1e21_V_per_m2": -9.12, "asymmetry": 0.35}, "Se2": {"Vzz_1e21_V_per_m2": 3.16, "asymmetry": 0.73}}}, "structure": {"cell": {"a": 6.458, "b": 11.02, "c": 7.875, "beta": 105.94}, "sites": [["Tl", "4g", 0, 0.1643, 0], ["Cr", "4h", 0, 0.3288, 0.5], ["V", "2c", 0, 0, 0.5], ["Se", "4i", 0.2758, 0, 0.3187], ["Se", "8j", 0.232, 0.165, 0.685]], "relaxed_in": "r²SCAN", "starting_structure": "a calculated one from the Alexandria database"}, "ground_state": {"method": "r²SCAN", "program": "dft", "energy_above_hull_meV_per_atom": 33, "magnetic_order": "ferromagnetic"}, "notes_on_the_results": {"notes": ["By Löwdin's projections, V's d orbitals hold 3.63 electrons, and dxy + dx²−y² − (dxz + dyz)/2 − dz² is −0.46, with z along the axis of Vzz. These counts move charge from anions to cations, so they compare only between sites with like neighbours, and to about 0.03 electron. A positive imbalance makes Vzz more positive, but uneven p orbitals, which aren't counted, often outweigh it.", "At Tl, Cr, Se1 and Se2, a coarser mesh of k-points may change the gradient by up to a quarter, or by 0.04 × 10²¹ V/m² where it is small."]}, "run_times": {"this_property": ["r²SCAN single point with electric field gradients, 2 runs (11 atoms, spin-polarised): 1.9 min (360 k-points) and 3.5 min (800 k-points) on 16 vCPUs (Intel Xeon).", "r²SCAN single point (11 atoms, 384 k-points, spin-polarised): 2.1 min on 16 vCPUs (Intel Xeon).", "Together these used 2.0 vCPU-hours."]}}